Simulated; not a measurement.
{"material": "amorphous SiO₂/largely crystalline HfO₂ with an oxide layer of 50% Nb and 50% P", "family": "dipole layers between amorphous silica and largely crystalline hafnia", "design": {"dopant": "P", "codopant": "Nb", "share": 50}, "added_cations_1e14_per_cm2": {"Nb": 3.63, "P": 3.63}, "method": "Learned potentials made this structure. NEP89 quenched the two films, and PET-MAD relaxed them, and then, with every mass set to 25 u, melted the middle of the stack at 5000 K, held it at 3200 K for 4.5 ps, cooled it to 1400 K in 9 ps and then to 100 K, and relaxed it. r²SCAN at 500 eV (PAW, Γ point, dipole correction) then relaxed it for up to 12 steps, towards 0.12 eV/Å. Atoms tagged 0 stayed where the potentials put them, and those tagged 2 moved as one body. The undoped stacks' and crystalline oxides' values were calculated beforehand in the DFT code, with the same PAW files. A threshold shift is the vacuum step of a blank, which is the same stack with a layer of HfO₂, less this stack's. In trials with P alone, no chain of bonds joined the silica to the hafnia in 3 of 16 cells. The shift of such a cell is that of two separate faces with the oxide between them, and not of a bonded gate stack.", "check_against_measurements": "This method missed its check: for six elements, differences between mean shifts were 0.32 V off, where 0.25 was allowed and predicting no change gives 0.44. That supports a large change's direction, and not its size. The other quantities are unchecked. No measured shift was compared for Nb. No measured shift was compared for P.", "limits": "There is no silicon channel, gate metal or fixed charge, and the layer was put at the interface by hand. The potentials have no explicit long-range electrostatics. PET-MAD's energies favour large dipoles more than r²SCAN's do, so it probably exaggerates differences between layers. The slab's free faces can set its gap. The melt's height is fixed by an assumed volume for each oxide, which the added thickness mostly repeats.", "note": "This is one small glass. Its step scatters from glass to glass by 0.6 to 1.2 V, depending on the layer, so only the mean of many is a prediction. A state's shares are as the DFT code divides it among the atoms, and another division would give other shares.", "zero_of_the_shifts": "The blank only adds HfO₂ to HfO₂, which should shift nothing, yet its vacuum step lies 0.26 ± 0.05 V from that of the stack with no layer, for an unknown cause. So the zero of these shifts is unsure by about that much, and those from the blank were mostly more negative than the measured ones.", "threshold_shift_of_all_cells_V": {"mean": -0.368, "standard_error": 0.099, "cells": 125, "mean_from_the_stack_with_no_layer": -0.098}, "r2SCAN": {"vacuum_step_hafnia_less_silica_eV": -0.302, "slab_gap_eV": 2.611, "highest_filled_state_shares": {"Si": 0.0, "O": 0.96, "Hf": 0.04, "P": 0.0, "Nb": 0.0}, "lowest_empty_state_shares": {"Si": 0.0, "O": 0.31, "Hf": 0.03, "P": 0.01, "Nb": 0.65}, "threshold_shift_V": -1.094, "largest_force_left_eV_per_angstrom": 0.795, "dopants": {"Nb": {"effective_coordination_number": 4.65, "oxygen_bond_angstrom": 1.924, "share_of_its_oxygens_on_Si": 0.06, "share_of_its_oxygens_on_Hf": 0.61}, "P": {"effective_coordination_number": 3.92, "oxygen_bond_angstrom": 1.54, "share_of_its_oxygens_on_Si": 0.25, "share_of_its_oxygens_on_Hf": 0.44}}, "Si_O_Si_bridges": 45, "oxygens_on_one_Si": 6, "O_O_bonds": 0}, "structure_from_the_learned_potentials": {"cell_angstrom": [10.5, 10.5, 30.0], "elements": "Si O O Si O O O O O O O O O O Si O O O O Si O Si O Si O O O Si O O Si O Si Si O O O O O Si O O Si Si Si Si Si O O O O O O Si Si O O O Si Si Si Si O O O O O O Si Si O O O O Hf O O Hf Hf O O Hf O O O O O Hf Hf O O Hf Hf O O Hf O O O O O Hf O O O Hf Hf Hf O O Hf O O O Hf O O O O O O O O Hf O Hf Hf Hf Hf O O O O O O O O Hf Hf Hf Hf O O O O O O O P O O O O O O P O P O O O O O O O Nb Nb O P Nb O Nb", "tags": "1001111100110100100000001010110110011001000101000001100100111100111110012212212222211111122211212111212122211212122211221122112121112212122211111111111111111111111111111111", "positions_angstrom": [[5.528, 5.462, 9.916], [6.033, 1.217, 6.327], [3.886, 8.082, 8.643], [2.034, 4.222, 13.172], [0.757, 1.607, 11.72], [10.461, 6.943, 11.624], [9.992, 0.398, 9.916], [6.36, 4.14, 10.339], [4.447, 2.524, 8.054], [1.002, 2.716, 5.29], [2.842, 3.0, 12.477], [7.949, 2.524, 11.553], [8.086, 0.843, 8.013], [1.342, 7.994, 9.68], [3.244, 1.565, 8.583], [6.092, 9.52, 7.859], [0.716, 4.537, 12.267], [9.304, 9.105, 8.062], [6.905, 5.936, 6.056], [1.547, 9.244, 5.894], [5.449, 5.414, 8.306], [9.769, 4.477, 8.523], [0.288, 3.91, 7.423], [2.596, 6.413, 6.017], [6.437, 0.478, 12.127], [10.462, 9.365, 5.615], [7.766, 9.742, 10.126], [6.982, 0.121, 7.029], [3.06, 5.465, 13.112], [4.064, 5.662, 10.638], [2.14, 1.703, 5.905], [8.74, 4.972, 11.325], [3.622, 6.467, 12.008], [4.805, 9.402, 8.83], [7.857, 9.764, 5.961], [8.757, 3.419, 9.245], [2.542, 7.662, 11.878], [8.753, 5.523, 7.833], [1.642, 5.239, 5.419], [2.376, 1.652, 11.746], [5.622, 3.816, 6.154], [9.032, 7.354, 5.998], [8.516, 5.862, 6.269], [7.7, 1.364, 12.595], [4.952, 2.414, 6.503], [10.298, 0.338, 11.509], [9.152, 8.893, 6.426], [4.192, 6.049, 5.998], [2.104, 0.169, 5.353], [2.278, 7.878, 5.312], [9.487, 4.816, 5.408], [2.907, 1.69, 10.19], [0.591, 9.448, 11.845], [5.515, 5.344, 6.67], [2.284, 7.912, 8.394], [5.209, 9.456, 10.396], [2.138, 6.531, 7.572], [2.01, 1.713, 7.541], [8.807, 10.292, 9.03], [1.093, 8.02, 11.261], [10.293, 5.378, 11.25], [7.921, 3.788, 10.594], [3.814, 0.082, 8.421], [1.738, 9.137, 7.497], [0.206, 5.129, 9.691], [9.022, 0.429, 12.51], [6.406, 6.686, 10.628], [2.722, 0.425, 12.814], [6.585, 9.67, 11.198], [0.465, 4.179, 5.832], [3.65, 2.209, 5.556], [4.938, 7.215, 12.586], [7.32, 10.1, 24.643], [2.072, 3.089, 24.661], [10.27, 6.361, 19.126], [2.072, 10.094, 24.649], [4.515, 6.586, 24.71], [7.481, 8.294, 20.325], [5.944, 3.09, 23.169], [9.759, 3.093, 24.707], [7.319, 3.097, 24.637], [0.699, 10.095, 23.177], [9.761, 6.597, 24.701], [10.49, 6.326, 14.961], [4.641, 10.308, 17.305], [0.701, 6.255, 20.955], [6.459, 6.649, 21.117], [4.163, 6.786, 18.367], [7.277, 1.269, 20.617], [2.072, 6.597, 24.659], [4.515, 3.084, 24.705], [0.701, 3.096, 23.186], [2.288, 5.03, 20.443], [8.882, 1.684, 19.514], [10.084, 4.844, 22.891], [9.948, 10.243, 19.647], [2.108, 8.342, 22.697], [9.818, 10.116, 17.524], [6.043, 10.043, 20.951], [7.32, 9.467, 18.576], [7.356, 8.344, 22.692], [7.291, 5.336, 17.312], [10.083, 8.346, 22.886], [2.368, 6.724, 19.132], [2.111, 4.847, 22.704], [8.614, 8.345, 24.274], [3.364, 1.337, 24.282], [2.084, 1.376, 20.595], [9.291, 4.565, 20.141], [7.358, 4.852, 22.688], [10.309, 3.169, 19.083], [4.515, 10.087, 24.708], [9.591, 8.224, 19.678], [9.761, 10.095, 24.7], [8.611, 1.344, 24.271], [7.355, 1.345, 22.685], [7.975, 6.444, 19.159], [3.427, 2.92, 20.402], [10.083, 1.348, 22.887], [4.828, 1.338, 22.886], [8.481, 10.092, 20.959], [7.774, 7.145, 16.664], [4.833, 4.841, 22.894], [3.364, 8.336, 24.283], [6.396, 3.113, 21.097], [7.389, 4.939, 20.574], [8.611, 4.844, 24.274], [0.033, 4.457, 15.756], [5.946, 10.09, 23.175], [0.832, 10.292, 21.05], [4.155, 7.988, 16.622], [0.415, 7.413, 17.145], [2.108, 1.349, 22.697], [4.832, 8.338, 22.892], [9.499, 4.898, 17.498], [7.321, 6.596, 24.653], [3.97, 9.793, 14.915], [0.702, 6.595, 23.182], [5.95, 6.591, 23.18], [3.367, 4.838, 24.287], [7.976, 9.018, 16.715], [0.27, 2.734, 16.958], [4.288, 5.179, 19.742], [0.872, 3.056, 20.935], [1.186, 4.601, 18.831], [9.266, 3.401, 14.667], [7.308, 1.984, 14.057], [3.4, 10.484, 19.884], [6.451, 6.996, 12.208], [8.644, 1.35, 16.024], [2.042, 0.28, 16.336], [0.438, 0.615, 14.601], [6.988, 8.461, 12.217], [0.881, 1.275, 18.905], [7.128, 6.064, 13.089], [8.095, 2.576, 15.277], [4.058, 3.027, 17.645], [4.754, 9.294, 16.142], [1.63, 3.948, 14.697], [9.536, 8.659, 15.378], [7.256, 3.534, 16.089], [1.411, 8.389, 14.908], [5.788, 1.422, 19.197], [6.235, 9.288, 15.731], [6.75, 4.055, 18.844], [0.258, 0.908, 16.533], [5.014, 10.112, 19.218], [5.215, 8.202, 19.3], [0.178, 7.684, 15.664], [2.077, 10.156, 14.482], [5.374, 5.657, 17.292], [4.866, 3.335, 19.118]]}, "structure_after_r2SCAN": {"cell_angstrom": [10.5, 10.5, 30.0], "elements": "Si O O Si O O O O O O O O O O Si O O O O Si O Si O Si O O O Si O O Si O Si Si O O O O O Si O O Si Si Si Si Si O O O O O O Si Si O O O Si Si Si Si O O O O O O Si Si O O O O Hf O O Hf Hf O O Hf O O O O O Hf Hf O O Hf Hf O O Hf O O O O O Hf O O O Hf Hf Hf O O Hf O O O Hf O O O O O O O O Hf O Hf Hf Hf Hf O O O O O O O O Hf Hf Hf Hf O O O O O O O P O O O O O O P O P O O O O O O O Nb Nb O P Nb O Nb", "tags": "1001111100110100100000001010110110011001000101000001100100111100111110012212212222211111122211212111212122211212122211221122112121112212122211111111111111111111111111111111", "positions_angstrom": [[5.619, 5.408, 9.899], [6.033, 1.217, 6.327], [3.886, 8.082, 8.643], [2.299, 4.168, 13.141], [0.885, 1.511, 11.738], [10.48, 6.844, 11.623], [10.042, 0.383, 9.914], [6.469, 4.108, 10.328], [4.447, 2.524, 8.054], [1.002, 2.716, 5.29], [3.013, 2.876, 12.494], [7.915, 2.299, 11.397], [8.086, 0.843, 8.013], [1.318, 7.937, 9.653], [3.244, 1.565, 8.583], [6.092, 9.52, 7.859], [0.996, 4.516, 12.214], [9.304, 9.105, 8.062], [6.905, 5.936, 6.056], [1.547, 9.244, 5.894], [5.449, 5.414, 8.306], [9.769, 4.477, 8.523], [0.288, 3.91, 7.423], [2.596, 6.413, 6.017], [6.49, 0.346, 12.198], [10.462, 9.365, 5.615], [7.789, 9.757, 10.111], [6.982, 0.121, 7.029], [3.346, 5.383, 13.098], [4.164, 5.591, 10.61], [2.14, 1.703, 5.905], [8.908, 4.7, 11.457], [3.738, 6.42, 11.96], [4.805, 9.402, 8.83], [7.857, 9.764, 5.961], [8.794, 3.383, 9.216], [2.574, 7.513, 11.793], [8.753, 5.523, 7.833], [1.642, 5.239, 5.419], [2.503, 1.573, 11.717], [5.622, 3.816, 6.154], [9.032, 7.354, 5.998], [8.516, 5.862, 6.269], [7.777, 1.234, 12.556], [4.952, 2.414, 6.503], [10.398, 0.27, 11.502], [9.152, 8.893, 6.426], [4.192, 6.049, 5.998], [2.104, 0.169, 5.353], [2.278, 7.878, 5.312], [9.487, 4.816, 5.408], [2.938, 1.738, 10.154], [0.656, 9.36, 11.79], [5.515, 5.344, 6.67], [2.284, 7.912, 8.394], [5.247, 9.418, 10.388], [2.138, 6.531, 7.572], [2.01, 1.713, 7.541], [8.836, 10.308, 9.031], [1.112, 7.919, 11.24], [10.408, 5.259, 11.285], [8.002, 3.664, 10.609], [3.814, 0.082, 8.421], [1.738, 9.137, 7.497], [0.22, 5.085, 9.695], [9.126, 0.341, 12.503], [6.511, 6.645, 10.544], [2.991, 0.264, 12.571], [6.629, 9.602, 11.193], [0.465, 4.179, 5.832], [3.65, 2.209, 5.556], [5.03, 7.266, 12.455], [8.025, 9.806, 24.301], [2.777, 2.795, 24.318], [11.404, 6.29, 18.582], [2.777, 9.8, 24.306], [5.22, 6.292, 24.367], [8.118, 7.994, 20.001], [6.65, 2.795, 22.827], [10.464, 2.799, 24.364], [8.024, 2.802, 24.294], [1.404, 9.8, 22.835], [10.466, 6.302, 24.358], [10.773, 6.179, 14.616], [5.246, 10.08, 16.949], [1.628, 6.015, 20.562], [7.029, 6.396, 20.822], [4.679, 6.514, 17.756], [7.9, 0.998, 20.264], [2.777, 6.302, 24.317], [5.221, 2.79, 24.362], [1.406, 2.801, 22.844], [2.966, 4.553, 20.212], [9.551, 1.448, 19.27], [10.79, 4.55, 22.549], [10.589, 9.93, 19.342], [2.813, 8.048, 22.355], [10.311, 9.913, 17.241], [6.671, 9.71, 20.581], [7.792, 9.184, 18.231], [8.061, 8.049, 22.35], [7.892, 5.332, 17.039], [10.788, 8.051, 22.543], [2.769, 6.66, 18.222], [2.816, 4.552, 22.362], [9.319, 8.05, 23.932], [4.069, 1.042, 23.94], [2.719, 1.089, 20.226], [9.856, 4.42, 19.822], [8.063, 4.558, 22.346], [10.852, 3.049, 18.836], [5.22, 9.792, 24.365], [10.207, 7.892, 19.296], [10.466, 9.8, 24.358], [9.316, 1.05, 23.929], [8.06, 1.051, 22.343], [8.169, 6.268, 18.785], [4.09, 2.616, 20.029], [10.789, 1.053, 22.545], [5.533, 1.043, 22.543], [9.111, 9.802, 20.588], [8.323, 7.085, 16.265], [5.538, 4.546, 22.552], [4.069, 8.042, 23.94], [7.054, 2.843, 20.74], [7.961, 4.696, 20.217], [9.316, 4.55, 23.932], [0.17, 4.278, 15.42], [6.651, 9.796, 22.832], [1.508, 10.005, 20.686], [4.785, 7.805, 16.065], [0.85, 7.431, 16.699], [2.813, 1.055, 22.355], [5.537, 8.044, 22.549], [10.23, 4.996, 17.271], [8.026, 6.301, 24.311], [4.488, 9.764, 14.554], [1.407, 6.301, 22.84], [6.656, 6.296, 22.837], [4.072, 4.543, 23.945], [8.495, 8.959, 16.321], [0.547, 2.614, 16.716], [4.736, 4.937, 19.211], [1.542, 2.807, 20.627], [1.905, 4.266, 18.556], [9.892, 2.845, 14.103], [7.522, 1.922, 14.016], [4.039, 10.278, 19.487], [6.539, 6.948, 12.128], [9.092, 1.037, 15.737], [2.56, -0.043, 16.181], [0.991, 0.548, 14.492], [7.145, 8.373, 12.142], [1.488, 1.034, 18.504], [7.146, 5.954, 12.99], [8.726, 2.307, 14.969], [4.772, 2.714, 17.189], [5.328, 9.17, 15.706], [1.945, 3.941, 14.688], [9.976, 8.588, 14.893], [8.404, 3.556, 15.846], [1.835, 8.19, 14.467], [6.414, 1.162, 18.858], [6.797, 9.228, 15.249], [7.314, 3.83, 18.455], [0.836, 0.754, 16.433], [5.651, 9.786, 18.852], [5.55, 7.908, 18.837], [0.556, 7.564, 15.228], [2.541, 9.967, 14.3], [5.972, 5.441, 16.778], [5.512, 3.04, 18.686]]}, "run_times": ["melt and quench of 2 cells with the learned potential PET-MAD, 64 runs (172 atoms): 2,159 to 6,848 s each on 4 vCPUs (AMD EPYC, Intel Xeon).", "r²SCAN relaxation, 127 runs (172 atoms): 137 to 785 s each on 16 vCPUs (AMD EPYC, Intel Xeon).", "HSE06 single point, 4 runs (172 atoms): 536 to 922 s each on 16 vCPUs (AMD EPYC, Intel Xeon)."]}